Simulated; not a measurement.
{"formula": "RbEr2Cu3S5", "space_group": "Cmcm", "property": "elastic stiffness", "method": {"name": "r²SCAN, from the stresses under strains of about 1% with the atoms relaxed, at 0 K", "program": "our DFT code", "known_error": "In our tests of r²SCAN on semiconductors and insulators without moments, the bulk modulus was typically 6% from the measured one (167 crystals), and the shear modulus 4%, mostly too high (57)."}, "notes": ["The constants are the independent ones, in Voigt's notation, with x along a and y in the plane of a and b.", "The first three moduli are a polycrystal's, as Hill's means of Reuss's and Voigt's bounds, and they give the sound speeds and the Debye temperature. The hydrostatic bulk modulus is a single crystal's, in the limit of zero pressure. The minimum conductivity is Cahill's estimate of what vibrations alone would carry in the same solid fully disordered, at high temperature, and isn't the crystal's.", "An elastically stable crystal can still have unstable vibrations.", "With 4f held in the core, any softening from those electrons' order or their response to a strain is left out. In our tests on 19 such crystals of trivalent lanthanides, eight of them elements, the bulk modulus was typically 4% from the measured one.", "The remaining notes are on the crystal's structure and ground state.", "Er is calculated as trivalent, with its 4f electrons held in the core, so their moment and levels are left out. Its PAW file is pslibrary's, regenerated with an added f projector that was set by agreement with VASP.", "r²SCAN puts Cu's and Ag's filled d levels too high, so such a compound's gap is typically 0.6 to 1.1 eV too narrow, and can close."], "values": {"bulk_modulus_GPa": 61.8, "shear_modulus_GPa": 37.1, "young_modulus_GPa": 92.7, "poisson_ratio": 0.25, "elastically_stable": true, "elastic_constants_GPa": {"C11": 138, "C12": 48.4, "C13": 16.7, "C22": 109, "C23": 30.8, "C33": 121, "C44": 29.4, "C55": 32.4, "C66": 38.1}, "density_g_per_cm3": 5.78, "hydrostatic_bulk_modulus_GPa": 61.5, "bulk_modulus_bounds_GPa": [61.5, 62.1], "shear_modulus_bounds_GPa": [36.1, 38.1], "universal_anisotropy_index": 0.28, "bulk_over_shear_modulus": 1.67, "young_moduli_along_x_y_z_GPa": [116, 86.7, 112], "linear_compressibilities_along_x_y_z_per_TPa": [4.61, 5.35, 6.29], "longitudinal_sound_speed_km_per_s": 4.39, "transverse_sound_speed_km_per_s": 2.53, "mean_sound_speed_km_per_s": 2.81, "debye_temperature_K": 308, "minimum_lattice_thermal_conductivity_W_per_m_K": 0.71}, "structure": {"cell": {"a": 3.912, "b": 13.828, "c": 16.381}, "sites": [["Rb", "4c", 0, 0.0653, 0.25], ["Er", "8f", 0, 0.1929, 0.5933], ["Cu", "4c", 0, 0.3465, 0.25], ["Cu", "8f", 0, 0.4176, 0.5371], ["S", "4c", 0, 0.762, 0.25], ["S", "8f", 0, 0.1676, 0.0687], ["S", "8f", 0, 0.4376, 0.1138]], "relaxed_in": "r²SCAN", "starting_structure": "a measured one from the Crystallography Open Database"}, "ground_state": {"method": "r²SCAN", "program": "our DFT code", "energy_above_hull_meV_per_atom": 0, "magnetic_order_without_4f_moments": "none"}, "run_times": {"this_property": ["Our DFT code, r²SCAN relaxation in a fixed cell for the elastic constants, 6 runs (22 atoms, 48 k-points): from 33 s (3 steps) to 4.7 min (4 steps) on 4 vCPUs, summing to 10 min.", "Our DFT code, r²SCAN relaxation in a fixed cell for the elastic constants (22 atoms, 48 k-points, 5 steps): 20 s on 16 vCPUs (AMD EPYC).", "Together these used 46 vCPU-minutes."]}}